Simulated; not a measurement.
{"formula": "Pt2Cu5Al", "space_group": "Pbam", "property": "plasma frequency and Fermi velocity", "method": {"name": "r²SCAN", "program": "The DFT code and BoltzTraP2 26.3.1", "known_error": "In our tests on 28 metals, its plasma frequencies missed the measured ones by 13% in the median and were mostly too high, most of all in the magnets Fe and FeSn, at 1.7 and 2.6 times the measured."}, "notes": ["BoltzTraP2 interpolated the bands from 8638 irreducible k-points. The sums over the Fermi surface are at 300 K, without spin–orbit coupling. The plasma frequency is Drude's, unscreened. All electrons are taken to have one mean free path λ, which isn't calculated. Correlations that make electrons heavier are left out."], "structure": {"cell": {"a": 5.261, "b": 10.501, "c": 3.682}, "sites": [["Pt", "4g", 0.2294, 0.3807, 0], ["Cu", "2b", 0, 0, 0.5], ["Cu", "4g", 0.2277, 0.131, 0], ["Cu", "4h", 0.0204, 0.7507, 0.5], ["Al", "2d", 0, 0.5, 0.5]], "relaxed_in": "r²SCAN", "starting_structure": "a calculated one from the Alexandria database"}, "values": {"plasma_frequency_eV": 5.53, "rms_fermi_velocity_1e5_m_per_s": 7.8, "resistivity_times_mean_free_path_1e-16_ohm_m2": 13.5, "lowest_plasma_frequency_eV": 5.23, "highest_plasma_frequency_eV": 5.99, "resistivity_times_mean_free_path_along_best_axis_1e-16_ohm_m2": 11.3, "resistivity_times_mean_free_path_along_worst_axis_1e-16_ohm_m2": 15.0}, "ground_state": {"method": "r²SCAN", "program": "dft", "energy_above_hull_meV_per_atom": 9, "magnetic_order": "none"}, "notes_on_the_results": {"notes": ["The plasma frequency is 5.99 eV along c, 5.34 along b and 5.23 along a, with a root mean square of 5.53. On their own k-mesh, these sums have 0.24 states per eV and atom at the Fermi level.", "The resistivity times λ is 11.3 × 10⁻¹⁶ Ω m² along c, 14.9 along a and 15.0 along b, with a harmonic mean of 13.5."]}, "run_times": {"this_property": ["r²SCAN single point with band energies, 31 runs (16 atoms, 216 k-points): from 16 s (bands at 80 k-points) to 62 s (bands at 576 k-points) on 16 vCPUs, summing to 18 min.", "BoltzTraP2, band interpolation and Boltzmann transport, 5 runs (16 atoms, 7 bands): from 6 s (183 irreducible k-points) to 70 s (3,133 irreducible k-points) on 4 vCPUs, summing to 1.9 min.", "BoltzTraP2, band interpolation and Boltzmann transport (16 atoms, 7 bands, 8,638 irreducible k-points): 5.0 min on 32 vCPUs (AMD EPYC).", "Together these used 7.7 vCPU-hours."]}}